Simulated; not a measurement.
{"formula": "V6GeSi", "space_group": "Pm-3", "property": "Bader charges", "method": {"name": "r²SCAN, with Bader's analysis of the density", "program": "our DFT code", "known_error": "In our tests on over 100 crystals, our DFT code's and VASP's mean charges of an element differed by 0.01 e in the median, and by about 0.3 e at most, in perchlorates, where our DFT code's match a calculation with all the electrons."}, "notes": ["A Bader charge is not an oxidation state: in a salt it's usually smaller, and in an alloy it also counts how the atoms share the space.", "Our own script averages the atoms' charges, and gives any maximum of the density on a bond between two like atoms of a non-metal or metalloid to those atoms.", "Electrons between the atoms, as in an electride, count as an atom's unless the density has a maximum there."], "caution": "The crystal's structure or ground state is in some doubt; see the notes after the results.", "values": {"mean_charges_e": {"V": 0.48, "Ge": -1.44, "Si": -1.44}, "mean_basin_volumes_Å3": {"V": 11.4, "Ge": 18.2, "Si": 17.5}}, "structure": {"cell": {"a": 4.706}, "sites": [["V", "6f", 0.2561, 0, 0.5], ["Ge", "1a", 0, 0, 0], ["Si", "1b", 0.5, 0.5, 0.5]], "relaxed_in": "r²SCAN", "starting_structure": "a calculated one from the Materials Project"}, "ground_state": {"method": "r²SCAN", "program": "our DFT code", "energy_above_hull_meV_per_atom": 0, "magnetic_order": "ferromagnetic", "kind_of_order_is_decided_in_this_method": false}, "notes_on_the_results": {"notes": ["The remaining notes are on the crystal's structure and ground state.", "The magnetic order is undecided, since the lowest states are too close to rank with confidence. DFT often gives a metal weak moments that the real one lacks, so this one's may not be real."]}, "run_times": {"this_property": ["Our DFT code, r²SCAN single point with Bader charges (8 atoms, 864 k-points, spin-polarised): 49 s on 4 vCPUs (AMD EPYC)."]}}